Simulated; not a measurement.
{"formula": "BaYMnS4", "space_group": "P-1", "property": "band gap and magnetic moments under pressure", "method": {"name": "r²SCAN, from cells of slightly less and more volume with the shape and atoms relaxed, at 0 K", "program": "dft", "known_error": "In our tests of r²SCAN on nine mostly stiff crystals without moments, the gap's dE/d ln V was on average 1.0 eV from the measured one and its dE/dP 7 meV per GPa, though a soft crystal's error per GPa can be many times that, and those tests say nothing of a magnet's slopes."}, "notes": ["The remaining notes are on the crystal's structure and ground state.", "r²SCAN can choose the wrong magnetic order, or give one to a crystal that really has none."], "caution": "Some of these results are doubtful; see the notes after them.", "values": {"gap_slope_with_pressure_meV_per_GPa": 25.7, "gap_slope_with_log_volume_eV": -0.97, "least_direct_gap_slope_with_log_volume_eV": -1.13, "log_moment_slope_with_log_volume": 0.02, "hydrostatic_bulk_modulus_GPa": 37.7}, "structure": {"cell": {"a": 6.307, "b": 6.685, "c": 8.542, "alpha": 72.45, "beta": 89.95, "gamma": 85.06}, "sites": [["Ba", "2i", 0.2461, 0.259, 0.4395], ["Y", "2i", 0.2097, 0.2442, 0.9418], ["Mn", "2i", 0.2666, 0.7652, 0.8256], ["S", "2i", 0.0067, 0.9865, 0.2251], ["S", "2i", 0.2287, 0.5553, 0.0883], ["S", "2i", 0.2518, 0.5654, 0.6497], ["S", "2i", 0.4972, 0.9944, 0.2094]], "relaxed_in": "r²SCAN", "starting_structure": "a calculated one from the Alexandria database"}, "ground_state": {"method": "r²SCAN", "program": "dft", "energy_above_hull_meV_per_atom": 98, "band_gap_eV": 0.46, "magnetic_order": "antiferromagnetic"}, "notes_on_the_results": {"notes": ["With 2% less and more volume (steps of 0.02 in ln V), and the shape and atoms relaxed, in the same magnetic order, the pressure changes by +0.80 and −0.71 GPa, which is a bulk modulus of 37.7 GPa. Each 1% of volume changes a by 0.57%, b by 0.30% and c by 0.13%, and the angles too.", "The r²SCAN gap changes by +22 meV when squeezed and by −17 meV when stretched, so dE/d ln V is −0.97 eV and dE/dP is 25.7 meV per GPa.", "The least direct gap changes by +24 meV when squeezed and by −21 meV when stretched, so its dE/d ln V is −1.13 eV and its dE/dP is 29.9 meV per GPa.", "The integral of the spin density's size, which is 0.65 μB per atom, changes by −0.04% when squeezed and by +0.05% when stretched, so d ln m/d ln V is 0.02.", "A slope of under 1 eV in the volume is within the method's error, so even its sign is unsure.", "The remaining notes are on the crystal's structure and ground state.", "The crystal's relaxation began in space group P2_1/m with 14 atoms in the primitive cell, and didn't keep that symmetry.", "Without a U, the gap in r²SCAN of a compound with moments on an open d shell can be several times too narrow."]}, "run_times": {"this_property": ["r²SCAN relaxation in a fixed cell, 9 runs (28 atoms, 72 k-points, spin-polarised): from 66 s (3 steps) to 1.7 min (5 steps) on 16 vCPUs (AMD EPYC), summing to 12 min.", "r²SCAN single point with band energies, 3 runs (28 atoms, 72 k-points, bands at 67 k-points, spin-polarised): 73 to 98 s each on 16 vCPUs (AMD EPYC), summing to 4.3 min.", "Together these used 4.4 vCPU-hours."]}}